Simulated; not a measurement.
{"formula": "Cu3Zn7", "space_group": "C2/m", "property": "orbital make-up of the electronic states", "method": {"name": "r²SCAN, with Löwdin's projections of the states", "program": "our DFT code", "known_error": "In our tests on 61 crystals, our DFT code and VASP agreed within 0.05 eV on a centre and 1 point on a share nine times in ten, but another choice of orbitals often changes a share by 10 to 60% of itself, and typically moves a centre by 0.1 eV, or by 0.3 for an early metal's d and 0.7 for a metal's p."}, "notes": ["Our DFT code projects the states on free atoms' orbitals, made orthogonal by Löwdin's method, and our own script averages over energy, so counts and shares are approximate.", "A shell's centre is the mean energy of the middle 80% of its filled states, over all its element's atoms, and its marks are the means around their 10% and 90% points. Its count includes its share of the bonds, so a formally empty shell has one too.", "In our tests against measurement (in arXiv:1505.05245 and arXiv:2007.11150), r²SCAN put the d states of Zn and Cd 1.6 to 3.2 eV too high.", "Energies are from the Fermi level, and states are counted down to −12 eV, or −17 for Zn 3d. A shell may have gaps between its marks, so its centre is a mean and needn't be a level. Weight in a distant band can pull a mark far out, and the centre too.", "Densities of states are of both spins, and are converged to about 5%, except beside narrow peaks and in dips. Those at the Fermi level are averaged over about 0.1 eV, so beside a steep edge they take in its tail."], "caution": "Some of these results are doubtful; see the notes after them.", "structure": {"cell": {"a": 13.466, "b": 3.757, "c": 5.248, "beta": 102.57}, "sites": [["Cu", "2a", 0, 0, 0], ["Cu", "4i", 0.199, 0, 0.6018], ["Zn", "2c", 0, 0, 0.5], ["Zn", "4i", 0.201, 0, 0.1083], ["Zn", "4i", 0.3968, 0, 0.695], ["Zn", "4i", 0.4, 0, 0.197]], "relaxed_in": "r²SCAN", "starting_structure": "a calculated one from the Alexandria database"}, "values": {"filled_shells": {"Cu 3d": {"electrons_per_atom": 9.8, "centre_eV": -3.63, "lower_mark_eV": -4.6, "upper_mark_eV": -2.8}, "Zn 3d": {"electrons_per_atom": 10.0, "centre_eV": -8.06, "lower_mark_eV": -8.7, "upper_mark_eV": -7.4}}, "states_at_the_fermi_level_per_eV_per_atom": 0.21, "mean_states_per_eV_per_atom_in_ranges_from_the_fermi_level": {"−1.5 to 0 eV": 0.25, "−0.3 to 0 eV": 0.22, "0 to 0.3 eV": 0.21, "0 to 1.5 eV": 0.25}, "shares_at_the_fermi_level_percent": {"Cu 3d": 7, "Zn 3d": 2, "the rest": 91}, "states_at_the_fermi_level_per_eV_per_atom_of_its_element": {"Cu 3d": 0.051, "Zn 3d": 0.005}}, "ground_state": {"method": "r²SCAN", "program": "our DFT code", "energy_above_hull_meV_per_atom": 43, "magnetic_order": "none"}, "notes_on_the_results": {"notes": ["Within 1.5 eV of the Fermi level the density of states, per eV and atom and averaged over about 0.1 eV, is highest (0.29) at the lower end of that range. Within 1.5 eV of the Fermi level it is lowest (0.21) at +0.15 eV.", "The rest of the states lies in shells that aren't named, such as most elements' outer s, or in no orbital, as between the atoms. At the Fermi level it is so large that the named shells are a poor description. Most metals' empty p shells aren't projected on, so their neighbours' counts and shares take in part of that weight."]}, "run_times": {"this_property": ["Our DFT code, r²SCAN single point with density of states (10 atoms, 700 k-points, 4,212-point k-mesh for the density of states): 54 s on 16 vCPUs (AMD EPYC)."]}}